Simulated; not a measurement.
{"formula": "BaY2In3", "space_group": "P4/mmm", "property": "Bader charges", "method": {"name": "r²SCAN, with Bader's analysis of the density", "program": "our DFT code", "known_error": "In our tests on over 100 crystals, our DFT code's and VASP's mean charges of an element differed by 0.01 e in the median, and by about 0.3 e at most, in perchlorates, where our DFT code's match a calculation with all the electrons."}, "notes": ["A Bader charge is not an oxidation state: in a salt it's usually smaller, and in an alloy it also counts how the atoms share the space.", "Our own script averages the atoms' charges, and gives any maximum of the density on a bond between two like atoms of a non-metal or metalloid to those atoms.", "Electrons between the atoms, as in an electride, count as an atom's unless the density has a maximum there."], "structure": {"cell": {"a": 3.881, "c": 11.956}, "sites": [["Ba", "1a", 0, 0, 0], ["Y", "2g", 0, 0, 0.3479], ["In", "1d", 0.5, 0.5, 0.5], ["In", "2h", 0.5, 0.5, 0.2044]], "relaxed_in": "r²SCAN", "starting_structure": "a calculated one from the Alexandria database"}, "values": {"mean_charges_e": {"Ba": 1.08, "Y": 1.45, "In": -1.33}, "mean_basin_volumes_Å3": {"Ba": 29.9, "Y": 18.8, "In": 37.5}}, "ground_state": {"method": "r²SCAN", "program": "our DFT code", "energy_above_hull_meV_per_atom": 31, "magnetic_order": "none"}, "run_times": {"this_property": ["Our DFT code, r²SCAN single point with Bader charges (6 atoms, 486 k-points): 14 s on 4 vCPUs (AMD EPYC)."]}}